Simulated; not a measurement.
{"material": "A free film of polar orthorhombic (Pca2₁) ZrO2 with (111) faces, 3 layers of cations thick, at its crystal's own lattice, with 1 × (OH⁻ added on the polarisation's positive face and H⁺ added on its negative one) in the cell", "series": ["A free film of polar orthorhombic (Pca2₁) ZrO2 with (111) faces, at its crystal's own lattice, with 1 × (OH⁻ added on the polarisation's positive face and H⁺ added on its negative one) in the cell. What changes is the thickness.", "A free film of polar orthorhombic (Pca2₁) ZrO2 with (111) faces, 3 layers of cations thick, at its crystal's own lattice. What changes is what cancels the polarisation's bound charge.", "A free film of a compound in the phase polar orthorhombic (Pca2₁) with (111) faces, 3 layers of cations thick, at its crystal's own lattice, with 1 × (OH⁻ added on the polarisation's positive face and H⁺ added on its negative one) in the cell. What changes is the compound."], "method": "Plane-wave PAW DFT in VASP 6.6.1, with static nuclei and a 600 eV cutoff, on a neutral periodic film of Zr12O25H2 with 14 Å of vacuum and a dipole correction. It was cut from the crystal's r²SCAN+rVV10 structure (indexed on a cell of 5.273, 5.062 and 5.085 Å at 90.0°, 90.0° and 90.0°), with a face of 7.175 × 7.310 Å at 60.8°. Energies are on a 1×2 k-mesh that is shifted off Γ. Levels are on a 2×2 one with Γ, which can miss a band's edge, and so are HSE06's energies, as differences from r²SCAN+rVV10's. One-shot HSE06 is HSE06's energy and levels on r²SCAN+rVV10's orbitals, without self-consistency. There is no vibrational energy, substrate or electrode. The learned potential PET-MAD, with an electrostatic term of ours, relaxed 792 arrangements of a face on 1 cut of the crystal, with the inside held, and then 46 whole films. It also relaxed 1 start made from the forms that like films take at another thickness or strain, in a smaller cell or in a like compound. With steps from PET-MAD, r²SCAN+rVV10 relaxed 4 structures, and this is the lowest that keeps the phase. The others ended +0.04, +0.04 and +0.15 eV from it. No larger cell was searched, and no other phase unless this film or a like one fell into it. Every atom was free, with no symmetry. The other functionals' values are single points on that structure and on its crystal's. By our own marks, a film keeps its phase if at most a twentieth of its middle layers' bonds break, as few are new, and as vectors they lie within 0.35 Å of the crystal's on average. A bond that moves by over 1.2 Å counts as broken.", "known_errors": ["We have no measured energy for this sort of ending.", "The crystals' ionisation energies in HSE06, one-shot or self-consistent, against 9 from photoemission on oxides and GaN: 7% off on average (our mark is 10%), and 3 are too large in size; the changes between them are 71% off (mark 50%), and 24 of 27 go the right way. This missed our marks.", "A search with twice the effort, from another seed, found a lower form, by over 0.02 J/m², in 3 of 34 films with an ending or moved ions that keep their phase. The largest gain was 0.09 J/m², or 8% of their mean surface energy.", "The records give the forms so found, but a film with no such start may have missed as much.", "With hydrogen on the faces, the levels depend on which of several nearly tied arrangements is lowest. In 33 of our first 94 watered films with several forms, those within 0.1 eV of each other differed by over 0.5 eV in the vacuum's step, and by up to 1.9 eV, or 30% of an ionisation energy.", "In PBEsol, Quantum ESPRESSO's energies for each area differ from VASP's by 1.1% on average, in 82 of our bare films.", "On average over the 319 of our bare ZrO2 films that had both, one-shot HSE06 differs from self-consistent HSE06 by 0.2% in the energy for each area, +0.05 eV (+0.6%) in the ionisation energy and +0.12 eV (+2.4%) in the gap."], "thickness_at_the_crystal's_density_nm": 0.89, "r²SCAN+rVV10_phase": "Of the 53 bonds that its middle has as cut, it has broken 0, and it has made 0 new. As vectors they lie 0.11 Å from the crystal's. The coordination there is 6.7. So it keeps its phase.", "energies": {"about": "The film's energy over that of its crystal and the gases, for the area of its two faces, so it's their mean. The cell takes up 1 H2O, as free molecules at 0 K.", "surface_energy_J_per_m2": {"r²SCAN+rVV10": 1.168, "r²SCAN": 0.968, "PBEsol": 0.936, "LDA": 1.102, "one-shot HSE06": 0.919, "HSE06": 0.917, "spread_as_percent_of_the_main_value": 21}, "the_compound's_usual_phase": "monoclinic (P2₁/c)", "the_film's_energy_over_that_phase's_crystal_and_the_gases_meV_per_cation": {"r²SCAN+rVV10": 590.5, "r²SCAN": 510.7, "PBEsol": 497.8, "LDA": 564.5, "one-shot HSE06": 499.7, "HSE06": 499.1}, "its_own_crystal's_part_of_that_meV_per_cation": {"r²SCAN+rVV10": 34.8, "r²SCAN": 50.0, "PBEsol": 52.3, "LDA": 40.1, "one-shot HSE06": 62.4, "HSE06": 62.7}, "energy_of_the_change_from_the_bare_film_eV": {"for": "each pair of charges", "r²SCAN+rVV10": -2.021, "r²SCAN": -1.853, "PBEsol": -1.693, "LDA": -2.053, "one-shot HSE06": -1.564, "HSE06": -1.568, "methods_agree_on_the_sign": "yes"}}, "r²SCAN+rVV10_stress": {"about": "The film's stress beyond its crystal's, as the mean of its two faces. It's positive where a face would shrink, and x is along the cell's first axis.", "surface_stress_N_per_m": {"xx": 4.99, "yy": 2.75, "xy": 0.15}}, "r²SCAN+rVV10_polarisation": {"the_crystal's_bound_charge_by_formal_charges": "0.91 e on each face of the cell (32 μC/cm²), positive on the bottom", "opposite_charge_of_the_moved_ions_e": 1, "cations'_mean_shift_against_the_anions_along_x_y_and_the_normal_A": {"in_the_crystal": [0.205, -0.115, -0.169], "in_the_film's_middle": [0.205, -0.115, -0.181]}, "about_that_shift": "The film's is the crystal's, plus the mean change in each middle cation's offset from the centre of the 8 anions that are its nearest in the unstrained crystal. ", "that_shift_in_the_middle_along_the_crystal's_as_percent_of_it": 103}, "levels_eV": {"the_top's_vacuum_over_the_bottom's": {"r²SCAN+rVV10": -0.34, "r²SCAN": -0.34, "PBEsol": -0.33, "LDA": -0.33, "HSE06": -0.37}, "about_the_edges": "Against the vacuum beside each face. The film's own edges are its last filled and first empty levels, wherever in the film they lie. The crystal's edges are those of the bulk, placed by the mean potential at the middle layers' cations, so they leave out surface states and confinement.", "the_film's_own_edges": {"r²SCAN+rVV10": {"top": {"ionisation_energy": 6.19, "electron_affinity": 2.09}, "bottom": {"ionisation_energy": 6.53, "electron_affinity": 2.43}, "gap": 4.1}, "one-shot HSE06": {"top": {"ionisation_energy": 6.95, "electron_affinity": 1.63}, "bottom": {"ionisation_energy": 7.3, "electron_affinity": 1.98}, "gap": 5.32}, "HSE06": {"top": {"ionisation_energy": 6.87, "electron_affinity": 1.66}, "bottom": {"ionisation_energy": 7.24, "electron_affinity": 2.03}, "gap": 5.2}}, "the_crystal's_edges": {"r²SCAN+rVV10": {"top": {"ionisation_energy": 6.57, "electron_affinity": 2.18}, "bottom": {"ionisation_energy": 6.91, "electron_affinity": 2.53}, "gap": 4.39}, "one-shot HSE06": {"top": {"ionisation_energy": 7.32, "electron_affinity": 1.71}, "bottom": {"ionisation_energy": 7.66, "electron_affinity": 2.05}, "gap": 5.6}, "HSE06": {"top": {"ionisation_energy": 7.26, "electron_affinity": 1.76}, "bottom": {"ionisation_energy": 7.63, "electron_affinity": 2.12}, "gap": 5.5}}, "change_in_the_crystal's_ionisation_energy_from_the_bare_film_as_the_faces'_mean": {"r²SCAN+rVV10": -0.57, "one-shot HSE06": -0.56, "HSE06": -0.58, "methods_agree_on_the_sign": "yes"}}, "r²SCAN+rVV10_structure": {"about": "Coordinations are Hoppe's effective ones, with their weighted bond lengths. An anion's charge is Bader's, with its hydrogens'. A face's anions are those down to 1.2 Å under its outer layer of cations.", "space_group_within_0.05_A": "P1", "its_cut_leaves_two_like_faces": false, "the_crystal": {"coordination": 6.8, "bond_A": 2.148, "bader_charge_e": 2.68, "anions": ["4 O on 3 cations at 2.12 Å, -1.33 e", "4 O on 4 cations at 2.19 Å, -1.35 e"]}, "layers_of_cations_from_the_top": {"coordination": [5.9, 6.7, 6.0], "bond_A": [2.126, 2.147, 2.15], "bader_charge_e": [2.66, 2.68, 2.66]}, "spacings_between_them_A": [2.948, 2.982], "their_changes_from_the_crystal's_percent": [-0.6, 0.5], "each_face's_anions_and_any_foreign_ones_inside": {"top": ["1 O on 2 cations at 2.01 Å, -1.28 e", "4 O on 3 cations at 2.16 Å, -1.34 e", "2 O on 4 cations at 2.19 Å, -1.34 e", "1 OH on 2 cations at 2.22 Å, -0.72 e"], "bottom": ["1 O on 2 cations at 2.03 Å, -1.28 e", "4 O on 3 cations at 2.18 Å, -1.33 e", "2 O on 4 cations at 2.20 Å, -1.35 e", "1 OH on 2 cations at 2.27 Å, -0.70 e"]}, "cell_A": [[7.175, 0.0, 0.0], [3.572, 6.378, 0.0], [0.0, 0.0, 24.0]], "fractional_positions": {"H": "0.6185 0.6652 0.7081; 0.3808 0.8363 0.2919", "O": "0.5712 0.6204 0.6760; 0.0602 0.3278 0.6592; 0.6324 0.2226 0.6503; 0.1149 0.6979 0.6494; 0.4667 0.0001 0.6321; 0.9925 0.0467 0.5978; 0.4551 0.5470 0.5843; 0.8274 0.6344 0.5815; 0.2568 0.3127 0.5490; 0.7187 0.0126 0.5365; 0.3147 0.9069 0.5321; 0.7969 0.3548 0.5263; 0.1218 0.7013 0.5097; 0.6538 0.7232 0.4717; 0.1149 0.2264 0.4611; 0.4969 0.3160 0.4561; 0.8951 0.0002 0.4273; 0.3430 0.7298 0.4215; 0.9819 0.5880 0.4075; 0.4493 0.0443 0.4028; 0.7650 0.4046 0.3756; 0.3170 0.3941 0.3443; 0.7746 0.8988 0.3369; 0.0833 0.0516 0.3367; 0.4403 0.7166 0.3165", "Zr": "0.3035 0.3612 0.6287; 0.3088 0.8356 0.6196; 0.7962 0.3776 0.6184; 0.7963 0.9069 0.6173; 0.9888 0.0350 0.5031; 0.9702 0.5319 0.5010; 0.4654 0.5748 0.4969; 0.4551 0.0679 0.4916; 0.6461 0.7274 0.3800; 0.1249 0.2705 0.3763; 0.6368 0.2002 0.3747; 0.1276 0.7672 0.3646"}}, "run_times": ["a crystal's r²SCAN+rVV10 relaxation in VASP, with steps from PET-MAD, 2 runs (12 atoms): 274 to 1,361 s each on 16 vCPUs (AMD EPYC).", "a search of the faces with the learned potential PET-MAD, 5 runs (36 to 39 atoms): 272 to 459 s each on 16 vCPUs (AMD EPYC, Intel Xeon).", "a film's r²SCAN+rVV10 relaxation in VASP, with steps from PET-MAD, 7 runs (36 to 39 atoms): 547 to 743 s each on 16 vCPUs (AMD EPYC, Intel Xeon).", "relaxations with the learned potential PET-MAD, 3 runs (36 to 39 atoms): 29 to 41 s each on 8 vCPUs (AMD EPYC).", "a film's single points in VASP, in r²SCAN+rVV10, r²SCAN, PBEsol and the LDA, with Bader's charges by critic2, 2 runs (36 to 39 atoms): 489 to 937 s each on 16 vCPUs (AMD EPYC).", "a film's one-shot HSE06 single point in VASP, after one in r²SCAN+rVV10, 2 runs (36 to 39 atoms): 491 to 523 s each on 16 vCPUs (AMD EPYC, Intel Xeon).", "a film's HSE06 single point in VASP, after one in r²SCAN+rVV10, 2 runs (36 to 39 atoms): 2,594 to 2,618 s each on 32 vCPUs (AMD EPYC, Intel Xeon).", "a crystal's single points in VASP, in r²SCAN+rVV10, r²SCAN, PBEsol and the LDA, with Bader's charges by critic2 (12 atoms): 209 s on 8 vCPUs (Intel Xeon).", "a crystal's one-shot HSE06 single point in VASP, after one in r²SCAN+rVV10, 3 runs (12 atoms): 171 to 297 s each on 8 vCPUs (AMD EPYC).", "a crystal's HSE06 single point in VASP, after one in r²SCAN+rVV10, 3 runs (12 atoms): 880 to 1,197 s each on 32 vCPUs (AMD EPYC, Intel Xeon).", "a crystal's single points in VASP, in r²SCAN+rVV10, r²SCAN, PBEsol and the LDA, with Bader's charges by critic2, 2 runs (12 atoms): 179 to 240 s each on 16 vCPUs (AMD EPYC).", "a molecule's r²SCAN+rVV10 relaxation in VASP, and its single points in the other functionals (3 atoms): 457 s on 16 vCPUs (AMD EPYC)."]}